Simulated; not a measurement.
{"material": "amorphous SiO₂/largely crystalline HfO₂ with an oxide layer of B", "family": "dipole layers between amorphous silica and largely crystalline hafnia", "design": {"dopant": "B", "codopant": null, "share": 50}, "added_cations_1e14_per_cm2": {"B": 7.26}, "method": "Learned potentials made this structure. NEP89 quenched the two films, and PET-MAD relaxed them, and then, with every mass set to 25 u, melted the middle of the stack at 5000 K, held it at 3200 K for 4.5 ps, cooled it to 1400 K in 9 ps and then to 100 K, and relaxed it. r²SCAN at 500 eV (PAW, Γ point, dipole correction) then relaxed it for up to 12 steps, towards 0.12 eV/Å. Atoms tagged 0 stayed where the potentials put them, and those tagged 2 moved as one body. A threshold shift is the vacuum step of a blank, which is the same stack with a layer of HfO₂, less this stack's.", "check_against_measurements": "This method missed its check: for six elements, differences between mean shifts were 0.32 V off, where 0.25 was allowed and predicting no change gives 0.44. That supports a large change's direction, and not its size. The other quantities are unchecked. No measured shift was compared for B.", "limits": "There is no silicon channel, gate metal or fixed charge, and the layer was put at the interface by hand. The potentials have no explicit long-range electrostatics. PET-MAD's energies favour large dipoles more than r²SCAN's do, so it probably exaggerates differences between layers. The slab's free faces can set its gap.", "note": "This is one small glass. Its step scatters by about 0.8 V from glass to glass, so only the mean of many is a prediction. A state's shares are as the DFT code divides it among the atoms, and another division would give other shares.", "caution": "Some of these results are doubtful; see the notes after them.", "zero_of_the_shifts": "The blank only adds HfO₂ to HfO₂, which should shift nothing, yet its vacuum step lies 0.26 ± 0.05 V from that of the stack with no layer, for an unknown cause. So the zero of these shifts is unsure by about that much, and those from the blank were mostly more negative than the measured ones. This layer's mean shift is negative from the blank and positive from the stack with no layer, so the calculation doesn't show which way it moves a threshold.", "threshold_shift_of_all_cells_V": {"mean": -0.07, "standard_error": 0.08, "cells": 127, "mean_from_the_stack_with_no_layer": 0.189}, "r2SCAN": {"vacuum_step_hafnia_less_silica_eV": -1.836, "slab_gap_eV": 4.061, "highest_filled_state_shares": {"O": 0.94, "Si": 0.0, "Hf": 0.05, "B": 0.01}, "lowest_empty_state_shares": {"O": 0.4, "Si": 0.0, "Hf": 0.59, "B": 0.01}, "threshold_shift_V": 0.838, "largest_force_left_eV_per_angstrom": 0.137, "dopants": {"B": {"effective_coordination_number": 2.83, "oxygen_bond_angstrom": 1.353, "share_of_its_oxygens_on_Si": 0.33, "share_of_its_oxygens_on_Hf": 0.57}}, "Si_O_Si_bridges": 43, "oxygens_on_one_Si": 10, "O_O_bonds": 0}, "structure_from_the_learned_potentials": {"cell_angstrom": [10.5, 10.5, 29.0], "elements": "O O Si Si Si Si O Si O O O Si O O O O O O O O Si Si Si Si O O O O O O O Si O O O O O O Si O Si O O O Si Si Si Si O O Si Si Si O O O Si O O O O O O Si Si Si O O O O O O Hf O O O Hf O Hf O O Hf Hf O Hf O O O O Hf O Hf Hf O O O O O O O O O O O O O O O O Hf O O Hf Hf O Hf O O O O Hf Hf Hf O Hf Hf Hf Hf O O O O O O Hf O O O O Hf Hf O O Hf B O O O O O B B O B O O B B B B O O O O", "tags": "01000011111001110101001001000010001001101101101111101111101100010011000011211122222122212221112211222121211111121222211212121221121122211211212111111111111111111111", "positions_angstrom": [[1.488, 1.186, 7.122], [3.407, 1.352, 10.032], [5.208, 3.607, 6.466], [2.001, 6.512, 8.687], [0.108, 1.765, 7.817], [2.524, 10.424, 6.896], [0.334, 3.77, 11.227], [8.06, 1.014, 12.164], [3.99, 2.938, 11.866], [5.767, 8.91, 13.007], [7.069, 2.267, 11.951], [10.142, 4.735, 8.117], [2.964, 9.984, 8.415], [7.738, 10.338, 11.108], [4.952, 10.016, 10.537], [3.805, 8.11, 11.556], [0.076, 7.246, 5.323], [0.845, 8.507, 11.396], [6.92, 10.474, 6.335], [2.102, 7.227, 13.194], [5.449, 0.636, 6.669], [6.545, 5.991, 6.608], [4.439, 4.461, 11.763], [3.738, 6.014, 6.331], [5.057, 3.62, 8.083], [6.758, 3.9, 10.022], [7.717, 6.801, 5.852], [5.443, 2.107, 5.99], [2.614, 6.814, 5.499], [1.752, 9.341, 5.965], [2.267, 6.853, 10.206], [5.653, 4.68, 9.146], [9.348, 0.839, 7.308], [1.266, 7.563, 7.691], [6.54, 8.117, 10.579], [9.539, 5.99, 7.296], [3.376, 6.123, 7.916], [8.522, 5.222, 15.757], [9.722, 4.899, 10.95], [9.103, 8.836, 6.438], [3.278, 6.292, 13.827], [0.194, 1.752, 9.439], [10.342, 3.314, 7.336], [6.003, 8.388, 15.347], [7.096, 3.829, 11.597], [9.23, 7.217, 6.252], [3.161, 1.594, 11.613], [5.286, 8.738, 11.452], [4.521, 5.081, 10.249], [9.205, 4.636, 9.43], [0.264, 2.164, 11.02], [4.172, 0.146, 9.294], [2.246, 7.675, 11.608], [8.471, 4.6, 11.938], [10.329, 6.356, 11.275], [5.472, 0.99, 15.012], [7.075, 1.117, 15.066], [7.96, 9.428, 8.532], [1.568, 1.649, 11.768], [9.183, 8.231, 10.419], [6.523, 4.466, 6.04], [3.907, 4.44, 5.903], [3.986, 0.092, 6.149], [7.835, 9.049, 10.127], [1.427, 7.761, 6.074], [8.323, 10.082, 7.106], [5.921, 4.58, 12.419], [3.362, 5.212, 12.646], [5.176, 6.732, 6.141], [1.083, 5.178, 8.727], [6.45, 5.825, 8.259], [5.37, 0.556, 8.288], [7.245, 2.334, 19.606], [5.197, 2.767, 18.89], [7.531, 4.259, 21.855], [3.35, 9.378, 15.495], [3.709, 8.476, 19.572], [9.137, 5.813, 19.984], [7.532, 8.04, 23.234], [0.537, 6.794, 21.652], [4.032, 4.265, 21.864], [5.782, 5.376, 22.138], [4.03, 8.043, 23.24], [5.923, 0.672, 20.158], [5.782, 0.132, 22.146], [0.532, 4.264, 21.864], [9.281, 1.494, 23.627], [3.628, 7.924, 17.39], [2.281, 1.499, 23.634], [4.031, 2.795, 23.258], [5.782, 1.496, 23.624], [5.742, 8.136, 17.269], [7.159, 6.114, 19.251], [6.241, 6.213, 17.345], [2.282, 9.191, 23.671], [2.282, 3.944, 23.677], [2.405, 10.453, 19.996], [7.606, 0.03, 16.187], [9.278, 3.94, 23.676], [0.534, 9.518, 21.854], [4.024, 1.546, 21.671], [3.188, 4.469, 17.316], [2.28, 6.749, 23.618], [2.574, 2.067, 15.756], [7.53, 1.542, 21.669], [9.915, 0.344, 19.985], [0.674, 1.582, 17.971], [5.599, 5.146, 20.064], [0.067, 3.933, 15.778], [6.915, 4.324, 16.452], [2.651, 2.72, 19.524], [4.02, 6.794, 21.654], [0.704, 9.733, 18.875], [0.534, 8.041, 23.239], [5.784, 9.187, 23.666], [2.282, 0.137, 22.152], [7.532, 9.514, 21.848], [7.394, 2.611, 15.583], [7.711, 8.048, 18.208], [4.03, 9.518, 21.854], [3.6, 0.7, 14.776], [0.532, 2.794, 23.259], [4.12, 1.156, 19.495], [9.283, 6.744, 23.606], [1.404, 3.164, 16.962], [9.282, 5.375, 22.138], [2.281, 5.381, 22.143], [3.841, 4.306, 19.271], [5.473, 7.632, 19.354], [5.785, 3.941, 23.677], [10.098, 7.867, 18.461], [5.013, 4.427, 15.766], [5.78, 6.747, 23.605], [0.533, 1.546, 21.672], [7.532, 2.792, 23.255], [2.401, 5.49, 20.064], [4.474, 9.981, 18.416], [9.28, 9.185, 23.664], [7.387, 4.179, 18.401], [0.532, 6.211, 19.472], [9.283, 0.131, 22.147], [1.764, 7.979, 19.517], [7.53, 6.788, 21.65], [0.297, 2.384, 19.764], [3.783, 4.834, 16.068], [7.85, 0.643, 13.722], [9.149, 7.846, 13.44], [1.785, 9.503, 17.228], [0.603, 4.317, 18.591], [10.364, 5.874, 14.463], [10.237, 7.73, 11.093], [8.959, 8.5, 18.055], [9.55, 1.517, 11.84], [5.495, 8.13, 14.113], [4.691, 7.027, 13.993], [9.256, 9.792, 17.639], [2.888, 8.938, 16.697], [9.728, 6.89, 13.932], [8.249, 0.252, 17.342], [9.784, 4.958, 15.366], [2.936, 5.56, 15.251], [9.045, 3.006, 20.109], [3.546, 0.591, 12.821], [7.929, 1.23, 18.185]]}, "structure_after_r2SCAN": {"cell_angstrom": [10.5, 10.5, 29.0], "elements": "O O Si Si Si Si O Si O O O Si O O O O O O O O Si Si Si Si O O O O O O O Si O O O O O O Si O Si O O O Si Si Si Si O O Si Si Si O O O Si O O O O O O Si Si Si O O O O O O Hf O O O Hf O Hf O O Hf Hf O Hf O O O O Hf O Hf Hf O O O O O O O O O O O O O O O O Hf O O Hf Hf O Hf O O O O Hf Hf Hf O Hf Hf Hf Hf O O O O O O Hf O O O O Hf Hf O O Hf B O O O O O B B O B O O B B B B O O O O", "tags": "01000011111001110101001001000010001001101101101111101111101100010011000011211122222122212221112211222121211111121222211212121221121122211211212111111111111111111111", "positions_angstrom": [[1.488, 1.186, 7.122], [3.417, 1.386, 9.982], [5.208, 3.607, 6.466], [2.001, 6.512, 8.687], [0.108, 1.765, 7.817], [2.524, 10.424, 6.896], [0.33, 3.813, 11.226], [8.105, 1.027, 12.194], [4.017, 2.95, 11.858], [5.822, 8.975, 12.907], [7.113, 2.294, 12.048], [10.142, 4.735, 8.117], [2.964, 9.984, 8.415], [7.747, 10.393, 11.102], [4.992, 10.05, 10.513], [3.887, 8.076, 11.415], [0.076, 7.246, 5.323], [0.928, 8.542, 11.358], [6.92, 10.474, 6.335], [2.242, 7.336, 13.164], [5.449, 0.636, 6.669], [6.545, 5.991, 6.608], [4.446, 4.478, 11.747], [3.738, 6.014, 6.331], [5.057, 3.62, 8.083], [6.747, 3.877, 10.034], [7.717, 6.801, 5.852], [5.443, 2.107, 5.99], [2.614, 6.814, 5.499], [1.752, 9.341, 5.965], [2.253, 6.806, 10.215], [5.653, 4.68, 9.146], [9.348, 0.839, 7.308], [1.266, 7.563, 7.691], [6.605, 8.133, 10.531], [9.539, 5.99, 7.296], [3.376, 6.123, 7.916], [8.732, 5.065, 15.277], [9.72, 4.948, 10.949], [9.103, 8.836, 6.438], [3.411, 6.365, 13.75], [0.197, 1.774, 9.441], [10.342, 3.314, 7.336], [6.258, 8.348, 15.145], [7.102, 3.839, 11.609], [9.23, 7.217, 6.252], [3.176, 1.631, 11.553], [5.342, 8.752, 11.372], [4.524, 5.094, 10.238], [9.203, 4.674, 9.433], [0.277, 2.207, 11.013], [4.172, 0.146, 9.294], [2.322, 7.702, 11.559], [8.467, 4.637, 11.927], [10.307, 6.415, 11.291], [5.558, 0.838, 14.952], [7.138, 1.024, 15.084], [7.96, 9.428, 8.532], [1.595, 1.707, 11.751], [9.25, 8.345, 10.45], [6.523, 4.466, 6.04], [3.907, 4.44, 5.903], [3.986, 0.092, 6.149], [7.88, 9.1, 10.124], [1.427, 7.761, 6.074], [8.323, 10.082, 7.106], [5.921, 4.598, 12.409], [3.358, 5.231, 12.618], [5.176, 6.732, 6.141], [1.083, 5.178, 8.727], [6.45, 5.825, 8.259], [5.37, 0.556, 8.288], [7.708, 2.471, 19.337], [5.612, 2.854, 18.554], [7.98, 4.353, 21.575], [3.6, 9.162, 15.158], [4.139, 8.523, 19.298], [9.595, 5.952, 19.698], [7.981, 8.134, 22.954], [0.986, 6.888, 21.372], [4.481, 4.359, 21.584], [6.231, 5.47, 21.858], [4.479, 8.137, 22.959], [6.379, 0.799, 19.869], [6.231, 0.226, 21.866], [0.981, 4.358, 21.584], [9.73, 1.588, 23.346], [4.078, 7.953, 17.194], [2.73, 1.593, 23.354], [4.48, 2.889, 22.978], [6.231, 1.59, 23.344], [6.258, 8.386, 17.072], [7.584, 6.215, 18.969], [6.757, 6.349, 17.102], [2.731, 9.285, 23.39], [2.73, 4.038, 23.397], [2.887, 10.516, 19.712], [7.594, -0.073, 16.306], [9.727, 4.034, 23.396], [0.983, 9.612, 21.574], [4.473, 1.64, 21.391], [3.514, 4.458, 17.139], [2.729, 6.843, 23.337], [2.837, 2.066, 15.514], [7.979, 1.636, 21.389], [10.338, 0.41, 19.733], [1.127, 1.642, 17.759], [6.039, 5.209, 19.796], [0.309, 3.858, 15.499], [7.173, 4.394, 16.241], [3.088, 2.786, 19.382], [4.469, 6.888, 21.373], [1.153, 9.862, 18.611], [0.982, 8.135, 22.959], [6.233, 9.281, 23.386], [2.731, 0.231, 21.872], [7.981, 9.608, 21.568], [7.434, 2.514, 15.601], [8.197, 8.16, 17.998], [4.479, 9.612, 21.574], [3.705, 0.568, 14.598], [0.98, 2.888, 22.978], [4.584, 1.231, 19.187], [9.732, 6.838, 23.326], [1.731, 3.231, 16.671], [9.731, 5.469, 21.858], [2.73, 5.475, 21.863], [4.26, 4.356, 19.062], [5.934, 7.721, 19.11], [6.234, 4.035, 23.396], [10.588, 7.969, 18.088], [5.292, 4.627, 15.567], [6.229, 6.841, 23.324], [0.982, 1.64, 21.391], [7.98, 2.886, 22.974], [2.832, 5.594, 19.782], [4.991, 10.022, 18.138], [9.729, 9.279, 23.384], [7.826, 4.261, 18.147], [0.97, 6.327, 19.18], [9.732, 0.225, 21.867], [2.172, 8.086, 19.289], [7.979, 6.882, 21.37], [0.746, 2.516, 19.517], [4.056, 4.945, 15.927], [7.964, 0.59, 13.756], [9.567, 8.049, 13.636], [2.317, 9.622, 17.022], [1.013, 4.376, 18.336], [10.697, 5.879, 14.301], [10.296, 7.792, 11.083], [9.431, 8.6, 17.749], [9.583, 1.545, 11.852], [5.639, 8.117, 13.969], [4.878, 6.995, 13.803], [9.67, 9.903, 17.308], [3.303, 8.879, 16.455], [10.112, 6.996, 13.934], [8.582, 0.293, 17.202], [10.045, 4.875, 15.044], [3.121, 5.666, 15.202], [9.491, 3.122, 19.896], [3.597, 0.54, 12.666], [8.484, 1.384, 17.938]]}, "notes_on_the_results": {"known_limit": "The melt's height was fixed by an assumed volume for each oxide, mostly near its crystal's, so the added thickness largely repeats that input, and says little about which volumes suit a glass. Also, the blank's own HfO₂ opens about two Si–O–Si bridges a cell, and leaves about four more oxygens on one Si, so a gain in bridges against the blank needn't mean that a layer makes any. "}, "run_times": ["melt and quench of 2 cells with the learned potential PET-MAD, 64 runs (164 atoms): 2,351 to 4,803 s each on 4 vCPUs (AMD EPYC, Intel Xeon).", "r²SCAN relaxation, 128 runs (164 atoms): 96 to 655 s each on 16 vCPUs (AMD EPYC, Intel Xeon).", "HSE06 single point, 4 runs (164 atoms): 414 to 902 s each on 16 vCPUs (AMD EPYC, Intel Xeon)."]}